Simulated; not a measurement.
{"formula": "NaGeSbO5", "space_group": "Pna2_1", "property": "relaxed structure and formation energy", "method": {"name": "r²SCAN", "program": "dft", "known_error": "On oxides and halides in our tests, it missed measured formation enthalpies by 0.07 eV per atom and volumes by 1% on average. Its competing phases and elements may have used any of our builds. Put on one zero, their energies agreed within 0.13 meV per atom in nine of ten, but about one magnetic run in fifty ended in another state."}, "notes": ["A learned potential took the relaxation's first steps, and DFT finished it. No distortion of lower symmetry was looked for, except any that an order of spins or orbitals brings, so the crystal may be unstable against one.", "The values with spin–orbit coupling rest on a further run, with no atom moved. All the others leave it out.", "The hull is built from a list of measured and predicted phases of these elements, in the same method. Most of those were relaxed by a learned potential and then loosely by DFT, which in a few left the potential's cell as it was.", "A label such as Na1 counts that element's sites, in the structure's order.", "A real form can lie above another if it is made at high pressure or temperature. DFT can also misrank two forms, as r²SCAN puts rutile above anatase, and hcp Co above bcc.", "The gap in r²SCAN is typically 20 to 30% too narrow, by our tests."], "structure": {"cell": {"a": 13.027, "b": 6.419, "c": 10.76}, "sites": [["Na", "4a", 0.0992, 0.2259, 0], ["Na", "4a", 0.1605, 0.8006, 0.323], ["Ge", "4a", 0.0189, 0.3141, 0.3329], ["Ge", "4a", 0.188, 0.0403, 0.5994], ["Sb", "4a", 0.1147, 0.534, 0.5881], ["Sb", "4a", 0.2259, 0.7793, 0.8621], ["O", "4a", 0.0141, 0.4054, 0.179], ["O", "4a", 0.0287, 0.5306, 0.4321], ["O", "4a", 0.0797, 0.8619, 0.8715], ["O", "4a", 0.0968, 0.2366, 0.6162], ["O", "4a", 0.1168, 0.8313, 0.544], ["O", "4a", 0.1316, 0.1682, 0.345], ["O", "4a", 0.1952, 0.5577, 0.741], ["O", "4a", 0.2095, 0.5691, 0.9945], ["O", "4a", 0.242, 0.4969, 0.4875], ["O", "4a", 0.247, 0.5018, 0.2399]], "relaxed_in": "r²SCAN", "before_relaxation": {"source": "a measured one from the Crystallography Open Database", "space_group": "Pna2_1", "cell": {"a": 13.008, "b": 6.433, "c": 10.736}, "sites": [["Na", "4a", 0.1004, 0.2226, 0], ["Na", "4a", 0.1538, 0.7999, 0.3146], ["Ge", "4a", 0.0176, 0.3142, 0.334], ["Ge", "4a", 0.1872, 0.0388, 0.5989], ["Sb", "4a", 0.1146, 0.5335, 0.588], ["Sb", "4a", 0.2274, 0.7784, 0.8611], ["O", "4a", 0.0131, 0.411, 0.1814], ["O", "4a", 0.027, 0.529, 0.4338], ["O", "4a", 0.0813, 0.8588, 0.871], ["O", "4a", 0.0973, 0.2362, 0.6175], ["O", "4a", 0.1151, 0.8296, 0.5447], ["O", "4a", 0.1302, 0.1679, 0.3431], ["O", "4a", 0.1962, 0.558, 0.7396], ["O", "4a", 0.2124, 0.573, 0.9942], ["O", "4a", 0.24, 0.4944, 0.4853], ["O", "4a", 0.2472, 0.501, 0.2373]]}}, "values": {"formation_energy_eV_per_atom": -1.781, "energy_above_hull_meV_per_atom": 37, "cohesive_energy_eV_per_atom": 4.49, "band_gap_eV": 3.34, "gap_is_direct": true, "least_direct_gap_eV": 3.34, "density_g_per_cm3": 4.39, "volume_Å3_per_atom": 14.06, "magnetic_order": "none", "formation_energy_with_spin_orbit_eV_per_atom": -1.775, "band_gap_with_spin_orbit_eV": 3.34, "least_direct_gap_with_spin_orbit_eV": 3.34, "dimensions_of_bonding": 3, "is_polar": true, "nearest_neighbours_Å": {"Ge–O": 1.74, "Sb–O": 1.95, "Na–O": 2.4}, "neighbours": {"Na1": "6 O at 2.40 to 2.88 Å", "Na2": "6 O at 2.40 to 2.84 Å [1 more O at 3.04 Å]", "Ge1 and Ge2": "4 O at 1.74 to 1.76 Å [GeO₄ tetrahedron, angles 102 to 121°]", "Sb1 and Sb2": "6 O at 1.95 to 2.02 Å [SbO₆ octahedron, angles 79 to 97°]", "O1, O3 and O8": "1 Ge at 1.76 Å, 1 Sb at 1.97 to 1.98 Å (Ge–O–Sb 117 to 124°) and 1 Na at 2.50 to 2.73 Å", "O2 and O5": "1 Ge at 1.74 to 1.76 Å, 1 Sb at 1.97 to 2.02 Å (Ge–O–Sb 124 to 132°) and 2 Na (1 at 2.40 to 2.45 and 1 at 2.71 to 2.88 Å)", "O4": "1 Ge at 1.74 Å and 1 Sb at 1.95 Å (Ge–O–Sb 128°)", "O6 and O10": "1 Ge at 1.75 Å, 1 Sb at 1.97 to 2.00 Å (Ge–O–Sb 126 to 127°) and 1 Na at 2.40 Å", "O7": "2 Sb at 1.96 and 1.97 Å (136° apart) and 1 Na at 2.65 Å", "O9": "2 Sb at 1.99 Å (129° apart) and 2 Na at 2.54 and 2.84 Å"}, "shortest_distances_of_other_pairs_Å": {"Ge–Sb": 3.18, "Na–Sb": 3.32, "Na–Ge": 3.37, "Sb–Sb": 3.59, "Na–Na": 3.7}, "lowest_mixture_of_other_formulas": [{"formula": "NaSbO3", "space_group": "R-3", "share_of_atoms": 0.625, "formation_energy_eV_per_atom": -1.789, "structure_is_from": "the Materials Project"}, {"formula": "GeO2", "space_group": "P4_2/mnm", "share_of_atoms": 0.375, "formation_energy_eV_per_atom": -1.818, "structure_is_from": "the Materials Project"}], "energy_above_that_mixture_meV_per_atom": 19}, "measured": ["Measured at an unlisted temperature: a = 13.008 Å, b = 6.433 Å and c = 10.736 Å (Zhurnal Neorganicheskoi Khimii 39, 355, 1994; COD 1535120). The relaxed volume is 0.1% larger. In the measured cell, the relaxed fractional coordinates put every atom within 0.12 Å of its measured place.", "Measured: volume 14.04 Å³/atom (diffraction)."], "notes_on_the_results": {"notes": ["Through its 6 O, Na1 shares a face with 1 Sb, edges with 1 Na and 1 Sb, and corners with 1 Na (Na–O–Na 87°), 5 Ge and 2 Sb. Through its 6 O, Na2 shares a face with 1 Sb, edges with 1 Na and 2 Sb, and corners with 1 Na (Na–O–Na 87°), 4 Ge and 1 Sb. Through its 4 O, Ge1 shares corners with 5 Na and 4 Sb. Through its 4 O, Ge2 shares corners with 4 Na and 4 Sb. Through its 6 O, Sb1 shares faces with 2 Na, and corners with 2 Na, 4 Ge and 2 Sb (Sb–O–Sb 129 to 136°). Through its 6 O, Sb2 shares edges with 3 Na, and corners with 1 Na, 4 Ge and 2 Sb (Sb–O–Sb 129 to 136°).", "The formation energy is relative to bcc Na, diamond Ge, rhombohedral Sb and O₂ molecules.", "The crystal lies 37 meV per atom above another structure of this formula, a measured one (COD 1534480) in space group C2/c. That structure has a formation energy of −1.817 eV per atom and 12.3 Å³ per atom, and is listed with 16 atoms in its primitive cell. On its own mesh of k-points, that structure's gap is 3.0 eV in r²SCAN.", "The relaxed crystal is itself among the listed phases, one from the Materials Project, and the Materials Project or the COD lists a sample in its space group.", "No moments survive from a start with parallel spins.", "The band gap is direct, at Γ."]}, "run_times": {"relaxation_and_ground_state": ["The learned potential PET-MAD, first guess at the structure, which DFT may not use (64 atoms): 26 s on 4 vCPUs (AMD EPYC).", "r²SCAN single point, 3 runs (64 atoms): from 13 s (12 k-points) to 75 s (54 k-points) on 16 vCPUs (Intel Xeon), summing to 2.4 min.", "r²SCAN relaxation (64 atoms, 12 k-points, 6 steps): 36 s on 16 vCPUs (Intel Xeon).", "r²SCAN single point with band energies, 2 runs (64 atoms, 12 k-points): 20 s (bands at 4 k-points) and 51 s (bands at 39 k-points) on 16 vCPUs.", "r²SCAN+SOC single point with band energies (64 atoms, 12 k-points, bands at 11 k-points): 4.5 min on 16 vCPUs (Intel Xeon).", "Together these used 2.3 vCPU-hours."]}}